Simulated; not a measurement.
{"formula": "Co3RuS8", "space_group": "R-3", "property": "band gap", "method": {"name": "HSE06, without phonons or spin–orbit coupling", "program": "dft", "known_error": "In our tests HSE06 and r²SCAN disagreed on which magnets are half-metals, as on Co₂MnSi and Co₂FeSi, and we have no test of one spin's gap against measurement."}, "notes": ["HSE06 exaggerates a metal's splitting of the spins, and can make a half-metal of one that really has no such gap, or no moments.", "The calculation keeps the crystal's symmetry, so it could miss a gap that needs orbitals or charges to order, or atoms to pair.", "The remaining notes are on the crystal's structure and ground state.", "Without a U, r²SCAN can turn an insulating sulfide or selenide with moments into a metal, as r²SCAN did GaV₄S₈ in our tests, though most such metals had no gap in HSE06 either.", "r²SCAN can give a metal moments that are too large, or that the real one lacks, and can choose the wrong order."], "structure": {"cell": {"a": 7.882, "c": 9.598}, "sites": [["Co", "9d", 0.5, 0, 0.5], ["Ru", "3b", 0, 0, 0.5], ["S", "6c", 0, 0, 0.1088], ["S", "18f", 0.0188, 0.2606, 0.3687]], "relaxed_in": "r²SCAN", "starting_structure": "a calculated one, made by putting other elements into a structure from the Materials Project or the Crystallography Open Database and relaxing it with the learned potential PET-OMat"}, "values": {"band_gap_eV": 0.0, "gap_of_one_spin_eV": 2.66}, "ground_state": {"method": "r²SCAN", "program": "dft", "energy_above_hull_meV_per_atom": 12, "band_gap_eV": 0.0, "magnetic_order": "ferromagnetic"}, "notes_on_the_results": {"notes": ["It is a half-metal in HSE06: the minority spin has a gap of 2.66 eV, with the Fermi level about 1.5 eV above the gap's lower edge.", "In r²SCAN it is a half-metal too."]}, "run_times": {"this_property": ["HSE06 single point with band energies, 2 runs (12 atoms, 108 k-points, bands at 7 k-points, spin-polarised): 94 s to 1.8 min each on 16 vCPUs (AMD EPYC).", "PBEsol+U single point, 2 runs (12 atoms, 3×3×3 k-mesh, spin-polarised): 7 to 8 s each on 4 vCPUs (AMD EPYC).", "PBEsol+U search for the lowest filling of the orbitals (12 atoms, 3×3×3 k-mesh, spin-polarised, light settings): 12 s on 4 vCPUs (AMD EPYC).", "Together these used 56 vCPU-minutes."]}}